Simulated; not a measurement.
{"formula": "Ti2Rh", "space_group": "I4/mmm", "property": "a calculation that gave no result", "of": {"calculation": "a core-hole calculation", "settings": {"element": "Ti", "functional": "hse06"}}, "method": {"name": "a core-hole calculation in HSE06, for the crystal as relaxed in r²SCAN", "program": "dft"}, "structure": {"cell": {"a": 3.049, "c": 9.808}, "sites": [["Ti", "4e", 0, 0, 0.3384], ["Rh", "2a", 0, 0, 0]], "relaxed_in": "r²SCAN", "starting_structure": "a calculated one from the Materials Project"}, "ground_state": {"method": "r²SCAN", "program": "dft", "energy_above_hull_meV_per_atom": 0, "magnetic_order": "none"}, "notes_on_the_results": {"notes": ["The DFT code gave no binding energy, since with the hole the supercell's moments or occupations changed by more than it allows for a hole."]}, "run_times": {"this_calculation": ["HSE06 single point (3 atoms, 576 k-points): 26 s on 16 vCPUs (AMD EPYC).", "HSE06 ΔSCF core-level binding energy from a ground state and a spin-polarised core-hole run, with its final state rejected (27 atoms, 4×4×4 k-mesh): 20 min on 16 vCPUs (AMD EPYC).", "Together these used 5.4 vCPU-hours."]}}